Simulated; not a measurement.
{"material": "amorphous Nb₄₇Bi₂₄La₁₅Zn₁₄ oxide", "nominal_atomic_percent": {"Bi": 8.28, "La": 5.17, "Nb": 16.21, "O": 65.52, "Zn": 4.83}, "how_its_cells_were_made": "The learned potential PET-MAD-S 1.6 cooled 6 melts of about 101 atoms (starting temperature 3400 to 4100 K) at 74 to 91 K/ps, with its pressure corrected to DFT's, to 45% of their starting temperature, and then to 300 K in a few ps. VASP, in r²SCAN+rVV10 without spin, then relaxed each glass's atoms and volume at 0 K. Springs kept the hot anions from pairing. So fast a quench leaves more disorder than a real glass has, and the composition may really crystallise or unmix.", "cell": "Number 1 of 6. One cell's values scatter about the glass's.", "atoms_in_the_cell": {"Bi": 8, "La": 5, "Nb": 17, "O": 67, "Zn": 5}, "structure": {"method": "A learned potential's quench, last relaxed in r²SCAN+rVV10 by our DFT code.", "cubic_cell_side_angstrom": 11.349, "positions_angstrom": {"Bi": [[7.56, 2.49, 6.1], [11.0, 3.07, 3.74], [5.39, 10.72, 0.88], [0.21, 8.11, 5.9], [11.15, 11.34, 1.29], [3.63, 2.3, 6.96], [9.65, 4.75, 11.21], [6.05, 10.73, 5.76]], "La": [[2.62, 5.73, 1.25], [2.21, 10.58, 9.75], [4.82, 2.29, 3.26], [11.19, 3.56, 7.4], [5.9, 7.32, 3.34]], "Nb": [[2.59, 5.39, 8.98], [7.46, 4.39, 2.95], [2.86, 10.39, 3.4], [7.72, 7.4, 0.47], [2.26, 5.03, 4.56], [8.58, 9.43, 3.37], [5.68, 2.04, 9.67], [9.13, 6.14, 4.94], [9.86, 0.16, 5.15], [0.06, 8.13, 1.09], [9.49, 1.17, 9.61], [7.03, 9.79, 8.95], [8.28, 1.72, 1.03], [1.53, 0.03, 6.06], [3.05, 2.41, 11.15], [8.83, 6.19, 8.12], [5.44, 7.33, 7.48]], "O": [[2.57, 3.96, 7.73], [3.98, 8.89, 3.33], [1.8, 9.53, 4.99], [3.62, 1.76, 9.21], [7.15, 8.78, 10.53], [9.88, 2.6, 10.8], [0.43, 9.62, 11.31], [9.79, 4.8, 9.05], [9.8, 2.18, 5.4], [1.42, 4.65, 2.94], [3.58, 6.12, 3.52], [5.61, 6.91, 0.67], [4.19, 0.1, 2.47], [3.47, 3.64, 4.94], [1.76, 1.13, 0.02], [5.01, 7.79, 5.73], [9.57, 7.4, 0.67], [5.94, 11.26, 9.06], [8.21, 7.69, 4.19], [1.96, 6.68, 5.63], [3.22, 6.56, 10.37], [5.16, 3.64, 10.54], [6.94, 6.21, 7.86], [9.39, 7.27, 6.59], [7.47, 8.79, 1.84], [8.74, 10.65, 8.92], [4.07, 6.15, 7.87], [7.17, 5.46, 4.53], [5.89, 2.61, 7.93], [7.78, 5.76, 10.62], [0.63, 4.29, 5.4], [3.79, 9.65, 11.22], [0.56, 6.72, 11.24], [11.06, 10.87, 6.68], [7.44, 1.77, 10.36], [2.67, 10.88, 7.39], [6.99, 8.97, 7.28], [9.27, 2.11, 8.06], [4.68, 1.16, 11.33], [0.76, 9.0, 8.59], [1.56, 10.36, 2.18], [2.91, 0.51, 4.69], [0.93, 5.94, 8.44], [9.73, 2.01, 2.15], [10.19, 9.43, 2.16], [7.98, 0.32, 6.14], [7.29, 2.78, 3.85], [10.76, 6.81, 4.36], [6.73, 1.18, 1.81], [7.67, 6.17, 1.99], [0.16, 0.51, 4.31], [2.24, 4.06, 10.44], [8.85, 11.33, 3.53], [5.64, 1.47, 5.35], [6.74, 9.85, 4.0], [9.46, 4.61, 3.6], [5.09, 8.51, 8.89], [9.84, 9.52, 4.91], [9.09, 0.18, 0.19], [7.96, 3.71, 1.01], [9.24, 4.88, 6.51], [1.37, 1.8, 6.64], [3.28, 3.16, 1.46], [9.53, 7.54, 9.13], [5.68, 4.41, 2.28], [1.34, 7.56, 2.22], [11.18, 0.45, 9.44]], "Zn": [[4.53, 7.94, 10.72], [10.56, 10.06, 8.48], [6.1, 4.93, 0.26], [3.24, 7.8, 4.8], [0.15, 7.43, 9.47]]}}, "density": {"method": "The volume that VASP's r²SCAN+rVV10 gave after the learned potential's quench.", "known_error": "It was 4% from the measured density (root mean square) in 45 oxide glasses and dense films.", "g_per_cm3": 6.07}, "thermal_conductivity": {"method": "Calculated by the harmonic theory of Allen and Feldman, in r²SCAN+rVV10 without spin, by our plane-wave PAW DFT code. That relaxed the cell's atoms again at its volume, to 0.003 eV/Å, and found its force constants by perturbation theory, at 500 eV and Γ. They were interpolated to 4×4×4 wavevectors, with the long-ranged forces of the Born charges. A mode's diffusivity sums its couplings to the others by the heat flux, and we gave that sum's delta function a Gaussian's standard deviation of 0.93 meV, which is four spacings of the lower half of the modes. The modes have Bose–Einstein statistics, and the structure is frozen at every temperature. Anharmonicity, the long free paths of sound waves, any electrons' heat and a film's interfaces are left out.", "known_error": "It usually reads low, and it failed its check on films. For about 55 bulk oxide glasses at room temperature, it gave a median 0.8 of the measured value, and 0.65 to 1.1 for eight in ten. About a quarter of those were measured as diffusivities, which we multiplied by our own heat capacities. For 19 oxide and nitride films the median was 0.8 too, but that range was 0.5 to 1.6, and it predicted the changes between one laboratory's films no better than assuming none. In–Zn and In–Ga–Zn oxides read 0.45 to 0.75, and no oxide of Hf or Zr could be checked. Other temperatures are nearly unchecked, and the cold values can be much lower still, as Si₃N₄'s was at 100 K.", "cautions": ["Some of these results are doubtful; see the notes after them."], "at_300_k_w_per_m_k": 0.712, "along_x_y_and_z_at_300_k_w_per_m_k": [0.682, 0.764, 0.69], "by_temperature_w_per_m_k": {"100 K": 0.382, "150 K": 0.51, "200 K": 0.601, "250 K": 0.666, "300 K": 0.712, "400 K": 0.771, "500 K": 0.804, "600 K": 0.824}, "notes_on_the_results": {"cautions": ["In this cell, some interpolated modes away from Γ are imaginary, and are left out."]}}, "dielectric_response": {"method": "Perturbation theory in r²SCAN+rVV10 by our DFT code, on a shifted 2×2×2 mesh, with the ions' part from the harmonic modes at Γ. One soft mode can dominate that part in a cell.", "known_error": "These weren't themselves checked against measurements. In 356 oxide cells both constants were a median 2% above those of a method in VASP, whose static constant erred by about 25% against measured oxides. That one was 1.6 to 1.8 times too high for five of nine films with much La or Zr, and only 0.4 to 0.6 of the four highest measured constants, those of Nb₂O₅, SrTa₂O₆, LaLuO₃ and a bismuth borate.", "electronic_dielectric_constant": 4.77, "static_dielectric_constant": 32.6, "mean_born_charges_e": {"Bi": 4.48, "La": 4.6, "Nb": 5.86, "O": -2.53, "Zn": 2.25}}, "run_times": ["r²SCAN+rVV10 relaxation, perturbation theory with a field and Allen–Feldman sums in our DFT code (102 atoms): 772 s on 16 vCPUs (AMD EPYC)."]}